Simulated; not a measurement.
{"material": "Pnma Ru₄Si₃(001) on Fm-3m Ir(110)", "family": "joints between two conductors", "design": {"substrate": "Ir", "film": "Ru4Si3", "fit": 1}, "method": "One abrupt interface between two stoichiometric slabs in vacuum, at 0 K, with the film strained to the substrate. Indices are on the axes of each space group's standard setting. Each crystal was relaxed beforehand in r²SCAN+rVV10 in VASP. The learned potential PET-MAD ranked its faces and endings, and with D3 chose the arrangement, and but for magnetic metals and some other magnets set the film's thinning and inner displacements and each slab's far face, which DFT holds as they are. r²SCAN+rVV10 in our DFT code (PAW, 480 eV, dipole correction) relaxed up to 6 Å on each side of the interface, and the same atoms of each slab alone, for up to three pairs of endings. The values are those of the pair with the highest work of separation less the cost of its two cuts, which is the potential's less what the bare slabs gain in DFT.", "check_against_measurements": {"summary": "The works were compared with published values for 30 pairs. The 6 pairs of solid elements, whose values rest on estimated surface energies, were 0.27 J/m² off (root mean square), but the 24 of a metal on a carbide, nitride or boride, mostly measured as liquid drops and then raised by 28% (the median by which the solid metals' calculated surface energies exceed their liquids' measured surface tensions), were 1.3 J/m² too high on average, and their differences hardly beat predicting none (1.15 against 1.26 J/m²). The work functions of 41 faces, nearly all of elements, were 0.31 eV off, and 0.11 eV too low on average. Works between other compounds, and the distance, are unchecked. About a fifth of the library was added after this comparison: most of its magnets, ordered alloys and semimetals, every crystal of over 24 atoms, and those with Pr, Nd or a noble gas.", "properties": {"work of separation": {"bar": "missed, with an error in a change of 1.18 J/m², against a bar of 0.45 and 1.44 for predicting no change", "least_change_taken_as_resolved": "1.45 J/m²"}, "contact potential": {"bar": "missed, with an error in a change of 0.41 eV, against a bar of 0.30 and 0.82 for predicting no change", "least_change_taken_as_resolved": "0.45 eV"}}}, "warnings": ["Only those faces of Ru₄Si₃ that have small cells were tried, so it may have one of lower energy.", "Nothing tests how far the two crystals would react in time, or whether this interface could be grown. Other faces, endings or oxygen contents can give very different values."], "substrate": {"formula": "Ir", "space_group": "Fm-3m", "lattice_lengths_A": [3.833, 3.833, 3.833], "face": "(110)", "cells_in_the_ending": 1, "outer_planes_before_relaxing": "Ir, Ir at 1.4 Å, Ir at 2.7 Å", "bare_work_function_eV": 5.08}, "film": {"formula": "Ru4Si3", "space_group": "Pnma", "lattice_lengths_A": [5.172, 4.007, 17.111], "face": "(001)", "cells_in_the_ending": 1, "outer_planes_before_relaxing": "RuSi, RuSi at 1.1 Å, RuSi at 2.4 Å", "on_the_relaxed_bare_face": "each element's outermost atom lies at a depth of 0.0 Å for Si and 0.1 Å for Ru", "note": "The lattice lengths are the unstrained crystal's, and the bare levels the strained film's.", "bare_work_function_eV": 4.72}, "fit": "1 cell of Ru₄Si₃(001) on 2 of Ir(110), with [010] along [001], in 20.8 Å² and 46 atoms; the film is strained by +4.8% and −4.4% in the plane and +0.6% along its normal", "values": {"work_of_separation_J_per_m2": 6.08, "shortest_distance_across_A": 2.47, "contact_potential_eV": -0.36}, "standard_errors": {"work_of_separation_J_per_m2": 0.08, "contact_potential_eV": 0.11, "shortest_distance_across_A": 0.01}, "definitions": {"work_of_separation_J_per_m2": "The energy to part the interface into two relaxed slabs, with the film still strained.", "shortest_distance_across_A": "The shortest distance between an atom of the substrate and one of the film.", "contact_potential_eV": "The film's work function less the substrate's, on the bare faces that join.", "standard_errors": "Rough allowances for tied endings, a field in a slab, charge in r²SCAN's bands or a semimetal's gap on the k-mesh. They aren't statistical, and leave out the method's own error."}, "search": ["the learned potential PET-MAD, with D3's dispersion, relaxed 30 placings of 3 pairs of endings, and has a work of separation of 5.96 J/m² for this one", "Ru₄Si₃ ends, before relaxing and in one cell of its face, in RuSi, RuSi at 1.1 Å, RuSi at 2.4 Å"], "other_endings": ["in the same DFT with Ru₄Si₃ ending in RuSi, Ru at 1.0 Å, Si at 1.5 Å, Ru at 2.3 Å, which ranks 0.00 J/m² behind: contact potential −0.58 eV and work of separation 6.08 J/m², with a bare work function of 4.50 eV for Ru₄Si₃ and Si–Ir nearest across (its joined cell's furthest atom, of Ir, moved 0.17 Å)", "in the same DFT with Ru₄Si₃ ending in RuSi, RuSi at 1.3 Å, RuSi at 2.4 Å, which ranks 0.27 J/m² behind: contact potential −0.48 eV and work of separation 5.91 J/m², with a bare work function of 4.60 eV for Ru₄Si₃ and Si–Ir nearest across (its joined cell's furthest atom, of Ir, moved 0.23 Å)", "another pair of endings ties with the first, in this ranking or in the potential's alone, so its values could have come first"], "bonding": "shortest distance across 2.47 Å (Si–Ir, the film's atom first); contacts within 1.17 times their covalent radii and 0.7 Å of both atoms' shortest: Si–Ir 28.9 per nm² at 2.47–2.69 Å, Ru–Ir 33.7 per nm² at 2.65–2.92 Å", "structure": {"cell_A": [[0.0, 3.833, 0.0], [-5.42, 0.0, 0.0], [0.0, 0.0, 43.2]], "symbols": "Ir Ir Ir Ir Ir Ir Ir Ir Ir Ir Ir Ir Ir Ir Ir Ir Ir Ir Si Ru Ru Si Ru Ru Si Ru Ru Si Si Ru Ru Si Si Ru Ru Si Ru Ru Si Ru Ru Si Si Ru Ru Si", "substrate_atoms": 18, "positions_from_the_learned_potential_A": [[-2.71, 3.83, 7.6], [-1.35, 1.92, 8.8], [-2.71, 3.83, 10.2], [-1.35, 1.92, 11.58], [-2.71, 0.0, 12.9], [-1.35, 1.92, 14.25], [-2.72, 0.0, 15.65], [-1.38, 1.92, 16.98], [-2.69, 3.83, 18.55], [-5.42, 3.83, 7.6], [-4.06, 1.92, 8.8], [-5.42, 3.83, 10.2], [-4.06, 1.92, 11.58], [0.0, 0.0, 12.9], [-4.06, 1.92, 14.26], [-0.01, 0.0, 15.64], [-4.07, 1.92, 16.99], [-5.39, 3.83, 18.26], [-5.19, 3.83, 35.6], [-2.72, 3.83, 35.46], [-0.74, 1.91, 34.69], [-3.12, 1.91, 34.12], [-4.47, 3.83, 33.32], [-1.77, 3.83, 32.9], [-0.41, 1.91, 32.27], [-3.46, 1.91, 31.62], [-5.39, 3.83, 30.72], [-2.51, 3.83, 30.62], [-4.56, 1.91, 29.44], [-1.63, 1.92, 29.31], [-3.56, 3.83, 28.39], [-0.63, 0.0, 28.26], [-2.68, 1.91, 27.08], [-5.22, 1.92, 26.97], [-1.74, 3.83, 26.08], [-4.76, 3.83, 25.48], [-3.42, 1.91, 24.77], [-0.73, 1.91, 24.32], [-2.06, 3.83, 23.62], [-4.45, 3.83, 23.05], [-2.51, 1.91, 22.12], [-5.37, 1.91, 22.04], [-3.35, 3.83, 20.9], [-0.8, 3.83, 20.78], [-4.29, 1.91, 19.79], [-1.43, 1.92, 19.46]], "relaxed_positions_A": [[-2.71, 3.83, 7.6], [-1.35, 1.92, 8.8], [-2.71, 3.83, 10.2], [-1.35, 1.92, 11.58], [-2.71, 0.0, 12.9], [-1.35, 1.92, 14.25], [-2.72, -0.0, 15.64], [-1.37, 1.92, 16.97], [-2.68, 3.83, 18.54], [-5.42, 3.83, 7.6], [-4.06, 1.92, 8.8], [-5.42, 3.83, 10.2], [-4.06, 1.92, 11.58], [0.0, 0.0, 12.9], [-4.07, 1.92, 14.27], [-0.0, -0.0, 15.62], [-4.07, 1.92, 16.97], [-5.39, 3.83, 18.25], [-5.22, 3.83, 35.66], [-2.75, 3.83, 35.52], [-0.77, 1.92, 34.75], [-3.15, 1.91, 34.18], [-4.51, 3.83, 33.39], [-1.8, 3.83, 32.97], [-0.44, 1.91, 32.33], [-3.49, 1.91, 31.69], [-5.42, 3.83, 30.79], [-2.54, 3.83, 30.68], [-4.59, 1.91, 29.5], [-1.66, 1.92, 29.37], [-3.59, 3.83, 28.45], [-0.66, 0.01, 28.32], [-2.71, 1.92, 27.14], [-5.25, 1.92, 27.03], [-1.77, 3.83, 26.14], [-4.79, 3.83, 25.54], [-3.45, 1.92, 24.83], [-0.74, 1.92, 24.37], [-2.1, 3.83, 23.69], [-4.47, 3.83, 23.09], [-2.53, 1.92, 22.17], [-5.39, 1.92, 22.08], [-3.33, 3.83, 20.92], [-0.8, 3.83, 20.76], [-4.28, 1.92, 19.81], [-1.42, 1.92, 19.45]], "largest_force_eV_per_A": 0.027}, "run_times": ["structure search with the learned potential PET-MAD and D3 (46 atoms): 175 s on 16 vCPUs (AMD EPYC).", "r²SCAN+rVV10 relaxation of a slab in our DFT code, 7 runs (18 to 46 atoms): 28 to 216 s each on 16 vCPUs (AMD EPYC, Intel Xeon).", "r²SCAN+rVV10 single point of a slab in our DFT code, 7 runs (18 to 46 atoms): 14 to 201 s each on 16 vCPUs (AMD EPYC, Intel Xeon)."]}